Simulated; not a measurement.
{"material": "amorphous SiO₂/largely crystalline HfO₂ with an oxide layer of 75% Ho and 25% Ce", "family": "dipole layers between amorphous silica and largely crystalline hafnia", "design": {"dopant": "Ho", "codopant": "Ce", "share": 25}, "added_cations_1e14_per_cm2": {"Ce": 1.81, "Ho": 5.44}, "method": "Learned potentials made this structure. NEP89 quenched the two films, and PET-MAD relaxed them, and then, with every mass set to 25 u, melted the middle of the stack at 5000 K, held it at 3200 K for 4.5 ps, cooled it to 1400 K in 9 ps and then to 100 K, and relaxed it. r²SCAN in our DFT code at 500 eV (PAW, Γ point, dipole correction) then relaxed it for up to 12 steps, towards 0.12 eV/Å. Atoms tagged 0 stayed where the potentials put them, and those tagged 2 moved as one body. The undoped stacks' and crystalline oxides' values were calculated beforehand in our DFT code, with the same PAW files. A threshold shift is the vacuum step of a blank, which is the same stack with a layer of HfO₂, less this stack's. The learned potential is poor for open 4f shells, so it melted Y in place of Ho, and only the DFT relaxation tells the two apart. There Ho is trivalent, with its 4f electrons held in the core, so their levels are left out of the gap.", "check_against_measurements": "This method missed its check: for six elements, differences between mean shifts were 0.32 V off, where 0.25 was allowed and predicting no change gives 0.44. That supports a large change's direction, and not its size. The other quantities are unchecked. No measured shift was compared for Ce. No measured shift was compared for Ho.", "limits": "There is no silicon channel, gate metal or fixed charge, and the layer was put at the interface by hand. The potentials have no explicit long-range electrostatics. PET-MAD's energies favour large dipoles more than r²SCAN's do, so it probably exaggerates differences between layers. The slab's free faces can set its gap. The melt's height is fixed by an assumed volume for each oxide, which the added thickness mostly repeats.", "note": "This is one small glass. Its step scatters from glass to glass by 0.6 to 1.2 V, depending on the layer, so only the mean of many is a prediction. A state's shares are as our DFT code divides it among the atoms, and another division would give other shares.", "caution": "Some of these results are doubtful; see the notes after them.", "zero_of_the_shifts": "The blank only adds HfO₂ to HfO₂, which should shift nothing, yet its vacuum step lies 0.26 ± 0.05 V from that of the stack with no layer, for an unknown cause. So the zero of these shifts is unsure by about that much, and those from the blank were mostly more negative than the measured ones.", "threshold_shift_of_all_cells_V": {"mean": -0.411, "standard_error": 0.067, "cells": 126, "mean_from_the_stack_with_no_layer": -0.133}, "r2SCAN": {"vacuum_step_hafnia_less_silica_eV": -2.284, "slab_gap_eV": 1.194, "highest_filled_state_shares": {"Si": 0.04, "O": 0.95, "Hf": 0.0, "Ho": 0.01, "Ce": 0.0}, "lowest_empty_state_shares": {"Si": 0.0, "O": 0.04, "Hf": 0.0, "Ho": 0.0, "Ce": 0.96}, "threshold_shift_V": 0.489, "largest_force_left_eV_per_angstrom": 0.084, "dopants": {"Ce": {"effective_coordination_number": 6.32, "oxygen_bond_angstrom": 2.279, "share_of_its_oxygens_on_Si": 0.25, "share_of_its_oxygens_on_Hf": 0.75}, "Ho": {"effective_coordination_number": 4.65, "oxygen_bond_angstrom": 2.207, "share_of_its_oxygens_on_Si": 0.44, "share_of_its_oxygens_on_Hf": 0.48}}, "Si_O_Si_bridges": 40, "oxygens_on_one_Si": 15, "O_O_bonds": 0}, "structure_from_the_learned_potentials": {"cell_angstrom": [10.5, 10.5, 29.0], "elements": "Si O O Si O O Si O O O O O O O O O O O Si Si O Si O O O O Si Si O O Si O O Si Si O Si O Si Si O O O O Si Si O O O O O O O Si Si O O O Si Si Si O O Si O O O Si O O O Si O O O O Hf O O O O Hf O O O O Hf O O O O O O Hf O Hf O O Hf O O O O Hf Hf Hf Hf Hf O Hf Hf Hf Hf O Hf Hf Hf O Hf O O O O Hf O Hf O O O O O O O O O O Hf O O Hf O Hf O O O O O O O O Ho O Ho O Ce Ce O Ho O O O Ho Ho Ho O", "tags": "001001101000110110010000100110111011001001111000011011011100100101110101111211211112112222121222212212221121211121221122111221112212122211222112111111111111111111111", "positions_angstrom": [[9.808, 4.388, 5.952], [6.827, 3.411, 7.745], [8.061, 5.297, 11.488], [0.954, 9.727, 6.399], [6.502, 7.398, 5.403], [3.836, 7.99, 9.861], [3.0, 4.536, 9.228], [2.878, 5.903, 8.307], [8.387, 7.389, 9.769], [0.759, 0.532, 5.413], [5.803, 4.938, 5.955], [9.678, 7.114, 7.407], [4.3, 4.648, 15.036], [2.763, 2.093, 11.539], [9.866, 4.404, 7.566], [2.299, 3.758, 13.656], [0.951, 0.924, 10.03], [4.779, 7.23, 7.24], [6.358, 0.833, 6.387], [7.05, 4.058, 11.779], [8.28, 4.0, 5.557], [10.03, 7.358, 5.844], [0.396, 3.266, 5.459], [7.738, 0.859, 7.286], [5.365, 5.767, 9.358], [0.888, 8.255, 5.718], [6.811, 3.658, 6.149], [9.134, 6.353, 10.821], [2.544, 10.0, 11.592], [4.859, 0.7, 7.103], [10.488, 4.193, 9.057], [0.968, 8.25, 14.533], [5.995, 4.628, 12.955], [3.263, 0.778, 7.537], [5.775, 4.179, 8.946], [3.207, 4.97, 10.75], [3.914, 7.117, 8.583], [10.159, 9.804, 7.421], [2.638, 2.222, 13.157], [6.037, 6.415, 6.598], [4.265, 3.652, 8.564], [6.755, 5.724, 15.296], [6.346, 3.632, 10.388], [1.56, 3.814, 8.968], [2.884, 5.166, 14.282], [0.844, 1.93, 6.264], [7.196, 6.24, 7.757], [6.655, 10.052, 5.406], [10.175, 5.834, 5.277], [4.024, 1.639, 13.852], [10.211, 5.533, 9.932], [2.39, 1.992, 6.827], [9.761, 7.297, 11.936], [2.464, 0.759, 10.597], [7.415, 8.677, 5.8], [9.798, 1.29, 11.976], [9.76, 3.03, 9.944], [3.298, 0.797, 9.179], [9.21, 0.554, 7.933], [8.287, 7.394, 8.175], [10.015, 1.498, 10.385], [6.299, 2.237, 5.542], [8.869, 8.301, 5.156], [0.884, 7.132, 15.763], [10.222, 1.77, 7.463], [7.663, 2.714, 12.419], [1.537, 1.172, 13.778], [5.91, 4.527, 14.642], [7.6, 8.695, 7.442], [8.992, 0.554, 9.53], [2.43, 9.941, 7.067], [8.562, 1.514, 13.017], [4.696, 5.573, 18.18], [4.763, 8.74, 13.322], [6.337, 5.53, 20.2], [6.266, 9.037, 23.833], [6.24, 4.291, 18.609], [4.788, 2.964, 18.011], [2.768, 9.04, 23.835], [9.854, 2.752, 19.63], [9.664, 5.493, 20.162], [8.158, 1.689, 16.291], [7.748, 2.946, 18.02], [4.512, 6.634, 21.83], [2.803, 0.283, 20.145], [9.542, 0.087, 16.366], [4.511, 2.636, 23.407], [9.764, 6.598, 23.792], [1.014, 9.359, 22.022], [2.764, 3.785, 23.844], [8.178, 8.097, 14.436], [6.262, 1.343, 23.778], [10.007, 8.026, 19.588], [2.765, 10.474, 22.301], [1.007, 1.388, 21.822], [6.266, 10.474, 22.305], [4.51, 1.384, 21.821], [2.593, 7.952, 19.684], [9.766, 10.478, 22.308], [9.766, 9.042, 23.839], [7.963, 5.581, 18.069], [4.515, 9.357, 22.016], [8.015, 1.387, 21.825], [4.516, 7.89, 23.411], [1.078, 1.547, 19.782], [7.892, 1.64, 19.771], [1.012, 2.636, 23.412], [7.9, 7.085, 16.12], [6.259, 3.785, 23.834], [9.654, 9.714, 18.28], [8.145, 6.937, 19.689], [9.623, 4.199, 18.242], [8.017, 7.89, 23.412], [2.818, 5.498, 20.153], [6.263, 5.225, 22.311], [2.763, 5.226, 22.317], [1.044, 6.646, 19.699], [9.984, 2.909, 16.787], [1.015, 7.892, 23.417], [9.762, 1.346, 23.782], [4.704, 0.346, 18.063], [4.515, 8.247, 18.124], [6.364, 8.456, 16.35], [9.764, 5.228, 22.318], [8.018, 6.636, 21.829], [4.458, 6.896, 19.693], [9.667, 0.23, 20.107], [6.253, 0.286, 20.153], [8.015, 4.11, 22.024], [8.018, 9.359, 22.019], [2.622, 2.73, 19.464], [2.765, 6.597, 23.788], [7.894, 0.356, 18.185], [2.76, 1.343, 23.772], [1.014, 4.112, 22.03], [6.268, 6.594, 23.782], [6.257, 9.34, 18.169], [9.872, 6.575, 15.994], [4.51, 4.107, 22.019], [8.013, 2.639, 23.411], [9.762, 3.787, 23.844], [4.508, 1.608, 19.671], [9.077, 1.932, 14.495], [1.01, 6.639, 21.834], [8.208, 8.248, 17.957], [1.931, 5.827, 15.504], [0.935, 0.366, 18.132], [6.488, 0.632, 15.844], [2.884, 10.373, 15.937], [0.874, 5.2, 18.236], [4.382, 6.546, 11.499], [6.418, 3.165, 15.374], [9.703, 8.884, 13.238], [7.96, 0.008, 13.111], [4.493, 1.77, 15.977], [2.786, 9.431, 17.941], [1.264, 7.909, 17.182], [6.432, 9.443, 14.359], [6.224, 2.842, 20.072], [3.177, 6.326, 13.249], [2.579, 2.661, 16.455], [0.863, 1.397, 15.836], [2.856, 9.54, 13.66], [2.885, 4.302, 17.891], [6.368, 8.015, 19.739]]}, "structure_after_r2SCAN": {"cell_angstrom": [10.5, 10.5, 29.0], "elements": "Si O O Si O O Si O O O O O O O O O O O Si Si O Si O O O O Si Si O O Si O O Si Si O Si O Si Si O O O O Si Si O O O O O O O Si Si O O O Si Si Si O O Si O O O Si O O O Si O O O O Hf O O O O Hf O O O O Hf O O O O O O Hf O Hf O O Hf O O O O Hf Hf Hf Hf Hf O Hf Hf Hf Hf O Hf Hf Hf O Hf O O O O Hf O Hf O O O O O O O O O O Hf O O Hf O Hf O O O O O O O O Ho O Ho O Ce Ce O Ho O O O Ho Ho Ho O", "tags": "001001101000110110010000100110111011001001111000011011011100100101110101111211211112112222121222212212221121211121221122111221112212122211222112111111111111111111111", "positions_angstrom": [[9.808, 4.388, 5.952], [6.827, 3.411, 7.745], [8.208, 5.321, 11.436], [0.954, 9.727, 6.399], [6.502, 7.398, 5.403], [3.89, 7.98, 9.872], [3.02, 4.544, 9.236], [2.878, 5.903, 8.307], [8.415, 7.401, 9.767], [0.759, 0.532, 5.413], [5.803, 4.938, 5.955], [9.678, 7.114, 7.407], [4.434, 4.573, 14.837], [2.777, 2.087, 11.338], [9.866, 4.404, 7.566], [2.395, 3.765, 13.448], [1.011, 0.892, 9.821], [4.779, 7.23, 7.24], [6.358, 0.833, 6.387], [7.198, 4.072, 11.632], [8.28, 4.0, 5.557], [10.03, 7.358, 5.844], [0.396, 3.266, 5.459], [7.738, 0.859, 7.286], [5.376, 5.766, 9.333], [0.888, 8.255, 5.718], [6.811, 3.658, 6.149], [9.26, 6.399, 10.767], [2.491, 9.969, 11.515], [4.859, 0.7, 7.103], [10.542, 4.215, 9.026], [1.109, 8.155, 14.403], [6.115, 4.634, 12.78], [3.263, 0.778, 7.537], [5.781, 4.177, 8.898], [3.26, 4.992, 10.752], [3.914, 7.117, 8.583], [10.159, 9.804, 7.421], [2.775, 2.224, 12.944], [6.037, 6.415, 6.598], [4.265, 3.652, 8.564], [6.904, 5.577, 15.165], [6.433, 3.654, 10.296], [1.599, 3.806, 8.952], [3.022, 5.136, 14.084], [0.844, 1.93, 6.264], [7.196, 6.24, 7.757], [6.655, 10.052, 5.406], [10.175, 5.834, 5.277], [4.249, 1.795, 13.526], [10.321, 5.578, 9.876], [2.39, 1.992, 6.827], [9.937, 7.363, 11.836], [2.477, 0.708, 10.489], [7.415, 8.677, 5.8], [10.02, 1.278, 11.865], [9.823, 3.054, 9.921], [3.399, 0.725, 9.156], [9.21, 0.554, 7.933], [8.287, 7.394, 8.175], [10.119, 1.51, 10.267], [6.299, 2.237, 5.542], [8.869, 8.301, 5.156], [1.024, 7.032, 15.617], [10.222, 1.77, 7.463], [7.808, 2.703, 12.207], [1.756, 1.146, 13.623], [6.043, 4.451, 14.424], [7.6, 8.695, 7.442], [9.007, 0.577, 9.53], [2.43, 9.941, 7.067], [8.733, 1.541, 12.811], [4.786, 5.775, 17.746], [4.93, 8.618, 12.929], [6.429, 5.835, 19.752], [6.386, 9.35, 23.376], [6.336, 4.538, 18.18], [4.932, 3.145, 17.562], [2.888, 9.353, 23.378], [9.96, 3.022, 19.19], [9.8, 5.785, 19.697], [8.161, 1.837, 15.949], [7.823, 3.176, 17.588], [4.632, 6.947, 21.373], [2.897, 0.551, 19.7], [9.652, 0.152, 15.946], [4.63, 2.949, 22.95], [9.884, 6.911, 23.335], [1.134, 9.672, 21.564], [2.884, 4.098, 23.387], [8.326, 8.085, 14.117], [6.382, 1.656, 23.32], [10.11, 8.288, 19.14], [2.884, 10.787, 21.844], [1.126, 1.702, 21.365], [6.386, 10.788, 21.848], [4.63, 1.697, 21.364], [2.754, 8.231, 19.325], [9.885, 10.791, 21.85], [9.886, 9.355, 23.382], [8.054, 5.814, 17.691], [4.635, 9.67, 21.559], [8.134, 1.7, 21.368], [4.636, 8.203, 22.954], [1.188, 1.828, 19.323], [7.994, 1.921, 19.344], [1.132, 2.949, 22.955], [8.019, 7.085, 15.795], [6.379, 4.098, 23.377], [9.742, 9.951, 17.886], [8.258, 7.226, 19.256], [9.738, 4.458, 17.784], [8.137, 8.204, 22.955], [2.942, 5.779, 19.692], [6.382, 5.538, 21.854], [2.883, 5.539, 21.86], [1.19, 6.872, 19.179], [10.029, 3.061, 16.418], [1.135, 8.206, 22.96], [9.882, 1.659, 23.325], [4.778, 0.523, 17.698], [4.619, 8.446, 17.648], [6.396, 8.325, 15.879], [9.884, 5.541, 21.861], [8.137, 6.95, 21.372], [4.607, 7.14, 19.235], [9.796, 0.516, 19.684], [6.374, 0.619, 19.74], [8.135, 4.424, 21.567], [8.138, 9.672, 21.562], [2.755, 2.991, 19.055], [2.884, 6.91, 23.331], [8.02, 0.598, 17.788], [2.88, 1.656, 23.315], [1.133, 4.425, 21.572], [6.387, 6.908, 23.325], [6.358, 9.523, 17.502], [10.011, 6.454, 15.817], [4.63, 4.421, 21.562], [8.132, 2.952, 22.954], [9.882, 4.1, 23.387], [4.636, 1.864, 19.247], [9.254, 2.054, 14.246], [1.13, 6.952, 21.377], [8.333, 8.472, 17.431], [2.09, 5.726, 15.361], [1.036, 0.57, 17.686], [6.58, 0.482, 15.646], [3.293, 10.24, 15.526], [1.044, 5.251, 17.886], [4.545, 6.549, 11.404], [6.58, 3.03, 15.02], [9.915, 8.964, 13.097], [8.132, 0.044, 12.954], [4.539, 1.75, 15.652], [2.887, 9.628, 17.63], [1.434, 7.788, 17.036], [6.558, 9.409, 13.99], [6.334, 3.156, 19.668], [3.308, 6.396, 13.174], [2.648, 2.629, 16.192], [0.827, 1.586, 15.499], [3.002, 9.286, 13.453], [3.034, 4.455, 17.416], [6.511, 8.314, 19.214]]}, "notes_on_the_results": {"known_limit": "Where our DFT code holds a lanthanide's 4f shell in the core, it uses pslibrary's PAW files with an added f projector. That projector was set by agreement with VASP, so a repeat in VASP isn't wholly independent. "}, "run_times": ["melt and quench of 2 cells with the learned potential PET-MAD, 64 runs (165 atoms): 2,097 to 5,542 s each on 4 vCPUs (AMD EPYC, Intel Xeon).", "r²SCAN relaxation in our DFT code, 128 runs (165 atoms): 341 to 6,477 s each on 16 vCPUs (AMD EPYC, Intel Xeon).", "HSE06 single point in our DFT code, 4 runs (165 atoms): 601 to 777 s each on 16 vCPUs (AMD EPYC)."]}